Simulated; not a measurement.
{"formula": "SrThBr6", "space_group": "Pmma", "property": "point defect", "of": {"defect": "interstitial Sr"}, "method": {"name": "HSE06 supercell at one k-point, with the atoms held where r²SCAN+rVV10 left them after a search in PBEsol, and corrected for its size", "program": "VASP 6.6.1, with our DFT code for the band gap and the permittivities, and pydefect 0.10.1 for the correction"}, "notes": ["Charges from +2 to 0 were calculated, in a supercell of 48 atoms whose images lie 10.2 Å apart. There, at one mean-value k-point, away from Γ, VASP relaxed seven defect structures with PBEsol, and then, with r²SCAN+rVV10, the best at each charge that the defect held. A relaxation stops, often at its first step in the second functional, once it is predicted to gain under 4 meV more in the first or 8 meV in the second, and that gain is counted. One that runs out of steps may have up to 50 meV left. The size correction (after Kumagai and Oba) uses a static permittivity of 6.8 to 12.5 by axis.", "Only its likeliest places were calculated, so a lower one may have been missed. Only the nearest neighbours are listed, so longer bonds may be left out.", "The remaining notes are on the crystal's structure and ground state.", "The gap of a halide in r²SCAN+rVV10 is typically 25 to 35% too narrow, by our tests.", "With spin–orbit coupling a gap in r²SCAN+rVV10 is usually too narrow, so it needn't be nearer the real one than the gap without."], "caution": "Some of these results are doubtful; see the notes after them.", "structure": {"cell": {"a": 9.215, "b": 4.387, "c": 11.785}, "sites": [["Sr", "2e", 0.25, 0, 0.2379], ["Th", "2f", 0.25, 0.5, 0.7657], ["Br", "2e", 0.25, 0, 0.592], ["Br", "2f", 0.25, 0.5, 0.0487], ["Br", "4i", 0.0672, 0, 0.8638], ["Br", "4j", 0.0491, 0.5, 0.3483]], "relaxed_in": "r²SCAN+rVV10", "starting_structure": "a calculated one from the Materials Project"}, "values": {"host_band_gap_eV": 3.81, "stable_charges": null, "transition_levels": [{"charges": "+2/+1", "above_valence_band_eV": null, "below_conduction_band_eV": null}, {"charges": "+1/0", "above_valence_band_eV": null, "below_conduction_band_eV": null}]}, "ground_state": {"method": "r²SCAN+rVV10", "program": "our DFT code", "energy_above_hull_meV_per_atom": 32, "magnetic_order": "none"}, "notes_on_the_results": {"notes": ["VASP then ran HSE06 on two of the defect's structures and on the perfect cell, with the atoms held. Those are the states that were stable in r²SCAN or might become so, and the hybrid hasn't tested any other charge. The valence-band top is the perfect cell's highest level, moved by r²SCAN's step from its k-point to the true top, and the gap of 3.8 eV is HSE06's by our DFT code. These values leave out spin–orbit coupling, which narrows the ground state's gap by 0.17 eV.", "As the Fermi level rises through the gap, the defect's charge seems to go from +2 to +1, then 0. (+2/+1) isn't settled: at a charge of +1, the study in r²SCAN, with self-interaction taken out, traps its electron, and the hybrid binds it less than that study does, and by under 0.6 eV if at all, on a structure from that study. (+1/0) isn't settled: at a charge of +1, the study in r²SCAN, with self-interaction taken out, traps its electron, and the hybrid binds it less than that study does, and by under 0.6 eV if at all, on a structure from that study. It isn't known whether the defect can turn negative.", "Counting from the valence-band top, the study from r²SCAN+rVV10's energies, in the same gap, has (+2/+1) at 3.04 eV; (+1/0) not settled. That study's energy at a charge of +1 isn't plain r²SCAN's, whose self-interaction tends to spread a carrier. The trapped electron's energy is taken from its orbital, as calculated in the same structure without that carrier.", "At a charge of +2, it has 6 Br at 2.91 to 2.95 Å.", "With self-interaction taken out, the study in r²SCAN traps an electron 0.78 eV from the conduction-band bottom, at a charge of +1. Methods can differ by half an eV or more on such a carrier, even on one structure.", "Much of the conduction-band bottom lies on Th, whose 5f levels r²SCAN+rVV10 misplaces, so the defect's levels are less sure than usual.", "These further numbers aren't settled. A state at a charge of +1 isn't counted, since a carrier is bound less than in r²SCAN with its self-interaction taken out. If it is counted, then by HSE06's own states, at +2 and +1, (+2/+1) lies 0.35 eV below the conduction-band bottom. The energy of so spread an electron depends on the cell. At its one k-point, the perfect crystal's lowest empty level lies 0.15 eV above the conduction-band bottom, and the electron gains up to 0.09 eV by exchange with itself.", "HSE06 often makes so wide a gap too narrow, by a few tenths of an eV or, in the widest, by over 2 eV, so levels may lie further from one edge or both than is given, and one just inside the true gap may be missed."], "on_the_method": {"known_error": "This sort of defect wasn't checked systematically, but donors' levels deeper than 0.1 eV were 0.3 eV from measured ones on average, and anion vacancies' 0.5 eV."}}, "run_times": {"this_property": ["Our DFT code, r²SCAN single point, 2 runs (16 atoms): 13 s (24 k-points) and 20 s (84 k-points) on 4 vCPUs (AMD EPYC).", "Our DFT code, r²SCAN single point with band energies (16 atoms, 24 k-points, bands at 55 k-points): 13 s on 16 vCPUs (AMD EPYC).", "Our DFT code, r²SCAN single point with band energies (16 atoms, 24 k-points, bands at 14 k-points): 16 s on 4 vCPUs (AMD EPYC).", "Our DFT code, HSE06 single point with band energies (16 atoms, 30 k-points, bands at 1 k-point): 41 s on 32 vCPUs (AMD EPYC).", "Our DFT code, r²SCAN single point with band energies (16 atoms, 48 k-points, bands at 4 k-points): 24 s on 4 vCPUs (Intel Xeon).", "Our DFT code, r²SCAN DFPT Γ-point phonons, permittivity and Born charges with their ground state (16 atoms, 36 k-points, further k-points of its own for the field's response): 66 s on 16 vCPUs (Intel Xeon).", "pydefect, finite-size charge corrections, 15 runs: 1 to 4 s each on 4 vCPUs, summing to 32 s.", "Its runs, timed or not, include those on the perfect crystal, and the semilocal search for the defect's structures."]}}